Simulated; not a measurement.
{"formula": "CaYIn6", "space_group": "P4/mmm", "property": "Bader charges", "method": {"name": "r²SCAN, with Bader's analysis of the density", "program": "our DFT code", "known_error": "In our tests on over 100 crystals, our DFT code's and VASP's mean charges of an element differed by 0.01 e in the median, and by about 0.3 e at most, in perchlorates, where our DFT code's match a calculation with all the electrons."}, "notes": ["Sites are numbered by element in the order of the structure's list, and are given only where an element's atoms differ by 0.05 e or more.", "A Bader charge is not an oxidation state: in a salt it's usually smaller, and in an alloy it also counts how the atoms share the space.", "Our own script averages the atoms' charges, and gives any maximum of the density on a bond between two like atoms of a non-metal or metalloid to those atoms.", "Electrons between the atoms, as in an electride, count as an atom's unless the density has a maximum there."], "values": {"mean_charges_e": {"Ca": 1.28, "Y": 1.47, "In": -0.46}, "charges_of_unlike_sites_e": {"In1": -0.42, "In2": -0.5, "In3": -0.46}, "mean_basin_volumes_Å3": {"Ca": 14.3, "Y": 17.5, "In": 28.1}}, "structure": {"cell": {"a": 4.638, "c": 9.302}, "sites": [["Ca", "1a", 0, 0, 0], ["Y", "1b", 0, 0, 0.5], ["In", "1c", 0.5, 0.5, 0], ["In", "1d", 0.5, 0.5, 0.5], ["In", "4i", 0, 0.5, 0.2509]], "relaxed_in": "r²SCAN", "starting_structure": "a calculated one, made by putting other elements into a structure from the Materials Project or the Crystallography Open Database and relaxing it with the learned potential PET-OMat"}, "ground_state": {"method": "r²SCAN", "program": "our DFT code", "energy_above_hull_meV_per_atom": 20, "magnetic_order": "none"}, "run_times": {"this_property": ["Our DFT code, r²SCAN single point with Bader charges (8 atoms, 432 k-points): 15 s on 4 vCPUs (AMD EPYC)."]}}